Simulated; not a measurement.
{"series": "dissociative adsorption, as the crystal changes (reaction: SiH₃CH₃(g) → SiH₂CH₃* + H*; face: (111)-2×2 with adatoms; cover of the other sites: none; site: an adatom and the nearest rest atom)", "what_changes": "the crystal", "about": "These values are gathered from the members' own records, and the series may have further members that aren't given here. A pair of members is compared in the methods that have both. The methods disagree on it if two put it in opposite orders, each by more than any stated margin, and it's otherwise too close to tell if one is within that margin. Signs are counted likewise. A percentage is null where the mean size is within the margin. Agreement between methods doesn't show that they're right.", "quantities": [{"quantity": "the barrier from the lowest earlier minimum on the surface to the saddle, in eV", "methods_and_checks": ["Plane-wave PAW DFT on slabs in the DFT code, with no zero-point terms. A learned potential proposed the structures, r²SCAN+rVV10 converged them, and any other method is a single point on those. This sort of step missed our check against measurements. Against 3 measured activation energies of hydrides' and HCl's sticking on Si(001) and Ge(001), with zero-point terms added and the lowest of our mechanisms for each, r²SCAN+rVV10 was off by 0.33 eV on average (98% of their mean size), and too low in each. On the same structures the error was 0.26 eV (77%) in HSE06-D3(BJ), 0.21 eV (62%) in rev-vdW-DF2, 0.19 eV (57%) in RPBE. An apparent activation energy of sticking is only a rough measure of the saddle's energy from the gas. RPBE has no dispersion term, so can put a state that dispersion binds, as it does a large adsorbed molecule, far too high. The methods' agreement is therefore also counted without it."], "members": [{"member": "Ge, at an adatom and the nearest rest atom (bare Ge and bare Ge)", "note": "Its own record lists a doubt.", "r²SCAN+rVV10": 0.76, "HSE06-D3(BJ)": 0.78, "rev-vdW-DF2": 0.89, "RPBE": 0.99}, {"member": "Si, at an adatom and the nearest rest atom (bare Si and bare Si)", "r²SCAN+rVV10": 0.76, "HSE06-D3(BJ)": 0.77, "rev-vdW-DF2": 0.77, "RPBE": 0.77}], "agreement": {"margin": 0.03, "all methods but RPBE": {"on_each_member's_sign": {"agree": 2, "disagree": 0}, "on_each_pair's_order": {"agree": 0, "disagree": 0, "too_close_to_tell": 1}}, "all methods": {"on_each_member's_sign": {"agree": 2, "disagree": 0}, "on_each_pair's_order": {"agree": 0, "disagree": 0, "too_close_to_tell": 1}}, "HSE06-D3(BJ) against r²SCAN+rVV10": {"on_each_member's_sign": {"agree": 2, "disagree": 0}, "on_each_pair's_order": {"agree": 0, "disagree": 0, "too_close_to_tell": 1}, "mean_difference": 0.015, "mean_absolute_difference_as_percent_of_the_mean_size": 2.0, "mean_absolute_difference_in_changes_between_members_as_percent_of_their_mean_size": null}, "rev-vdW-DF2 against r²SCAN+rVV10": {"on_each_member's_sign": {"agree": 2, "disagree": 0}, "on_each_pair's_order": {"agree": 0, "disagree": 0, "too_close_to_tell": 1}, "mean_difference": 0.07, "mean_absolute_difference_as_percent_of_the_mean_size": 9.2, "mean_absolute_difference_in_changes_between_members_as_percent_of_their_mean_size": null}, "RPBE against r²SCAN+rVV10": {"on_each_member's_sign": {"agree": 2, "disagree": 0}, "on_each_pair's_order": {"agree": 0, "disagree": 0, "too_close_to_tell": 1}, "mean_difference": 0.12, "mean_absolute_difference_as_percent_of_the_mean_size": 15.8, "mean_absolute_difference_in_changes_between_members_as_percent_of_their_mean_size": null}}}, {"quantity": "the largest rise on the whole way from the reactants to the products, any desorption included, in eV", "methods_and_checks": ["Plane-wave PAW DFT on slabs in the DFT code, with no zero-point terms. A learned potential proposed the structures, r²SCAN+rVV10 converged them, and any other method is a single point on those. This sort of step missed our check against measurements. Against 3 measured activation energies of hydrides' and HCl's sticking on Si(001) and Ge(001), with zero-point terms added and the lowest of our mechanisms for each, r²SCAN+rVV10 was off by 0.33 eV on average (98% of their mean size), and too low in each. On the same structures the error was 0.26 eV (77%) in HSE06-D3(BJ), 0.21 eV (62%) in rev-vdW-DF2, 0.19 eV (57%) in RPBE. An apparent activation energy of sticking is only a rough measure of the saddle's energy from the gas. RPBE has no dispersion term, so can put a state that dispersion binds, as it does a large adsorbed molecule, far too high. The methods' agreement is therefore also counted without it."], "members": [{"member": "Ge, at an adatom and the nearest rest atom (bare Ge and bare Ge)", "note": "Its own record lists a doubt.", "r²SCAN+rVV10": 0.76, "HSE06-D3(BJ)": 0.78, "rev-vdW-DF2": 0.89, "RPBE": 1.14}, {"member": "Si, at an adatom and the nearest rest atom (bare Si and bare Si)", "r²SCAN+rVV10": 0.76, "HSE06-D3(BJ)": 0.77, "rev-vdW-DF2": 0.77, "RPBE": 0.9}], "agreement": {"margin": 0.03, "all methods but RPBE": {"on_each_member's_sign": {"agree": 2, "disagree": 0}, "on_each_pair's_order": {"agree": 0, "disagree": 0, "too_close_to_tell": 1}}, "all methods": {"on_each_member's_sign": {"agree": 2, "disagree": 0}, "on_each_pair's_order": {"agree": 0, "disagree": 0, "too_close_to_tell": 1}}, "HSE06-D3(BJ) against r²SCAN+rVV10": {"on_each_member's_sign": {"agree": 2, "disagree": 0}, "on_each_pair's_order": {"agree": 0, "disagree": 0, "too_close_to_tell": 1}, "mean_difference": 0.015, "mean_absolute_difference_as_percent_of_the_mean_size": 2.0, "mean_absolute_difference_in_changes_between_members_as_percent_of_their_mean_size": null}, "rev-vdW-DF2 against r²SCAN+rVV10": {"on_each_member's_sign": {"agree": 2, "disagree": 0}, "on_each_pair's_order": {"agree": 0, "disagree": 0, "too_close_to_tell": 1}, "mean_difference": 0.07, "mean_absolute_difference_as_percent_of_the_mean_size": 9.2, "mean_absolute_difference_in_changes_between_members_as_percent_of_their_mean_size": null}, "RPBE against r²SCAN+rVV10": {"on_each_member's_sign": {"agree": 2, "disagree": 0}, "on_each_pair's_order": {"agree": 0, "disagree": 0, "too_close_to_tell": 1}, "mean_difference": 0.26, "mean_absolute_difference_as_percent_of_the_mean_size": 34.2, "mean_absolute_difference_in_changes_between_members_as_percent_of_their_mean_size": null}}}, {"quantity": "the saddle's energy from the gas, in eV", "methods_and_checks": ["Plane-wave PAW DFT on slabs in the DFT code, with no zero-point terms. A learned potential proposed the structures, r²SCAN+rVV10 converged them, and any other method is a single point on those. This sort of step missed our check against measurements. Against 3 measured activation energies of hydrides' and HCl's sticking on Si(001) and Ge(001), with zero-point terms added and the lowest of our mechanisms for each, r²SCAN+rVV10 was off by 0.33 eV on average (98% of their mean size), and too low in each. On the same structures the error was 0.26 eV (77%) in HSE06-D3(BJ), 0.21 eV (62%) in rev-vdW-DF2, 0.19 eV (57%) in RPBE. An apparent activation energy of sticking is only a rough measure of the saddle's energy from the gas. RPBE has no dispersion term, so can put a state that dispersion binds, as it does a large adsorbed molecule, far too high. The methods' agreement is therefore also counted without it."], "members": [{"member": "Ge, at an adatom and the nearest rest atom (bare Ge and bare Ge)", "note": "Its own record lists a doubt.", "r²SCAN+rVV10": 0.48, "HSE06-D3(BJ)": 0.38, "rev-vdW-DF2": 0.63, "RPBE": 1.14}, {"member": "Si, at an adatom and the nearest rest atom (bare Si and bare Si)", "r²SCAN+rVV10": 0.45, "HSE06-D3(BJ)": 0.32, "rev-vdW-DF2": 0.43, "RPBE": 0.9}], "agreement": {"margin": 0.03, "all methods but RPBE": {"on_each_member's_sign": {"agree": 2, "disagree": 0}, "on_each_pair's_order": {"agree": 0, "disagree": 0, "too_close_to_tell": 1}}, "all methods": {"on_each_member's_sign": {"agree": 2, "disagree": 0}, "on_each_pair's_order": {"agree": 0, "disagree": 0, "too_close_to_tell": 1}}, "HSE06-D3(BJ) against r²SCAN+rVV10": {"on_each_member's_sign": {"agree": 2, "disagree": 0}, "on_each_pair's_order": {"agree": 0, "disagree": 0, "too_close_to_tell": 1}, "mean_difference": -0.115, "mean_absolute_difference_as_percent_of_the_mean_size": 24.7, "mean_absolute_difference_in_changes_between_members_as_percent_of_their_mean_size": null}, "rev-vdW-DF2 against r²SCAN+rVV10": {"on_each_member's_sign": {"agree": 2, "disagree": 0}, "on_each_pair's_order": {"agree": 0, "disagree": 0, "too_close_to_tell": 1}, "mean_difference": 0.065, "mean_absolute_difference_as_percent_of_the_mean_size": 18.3, "mean_absolute_difference_in_changes_between_members_as_percent_of_their_mean_size": null}, "RPBE against r²SCAN+rVV10": {"on_each_member's_sign": {"agree": 2, "disagree": 0}, "on_each_pair's_order": {"agree": 0, "disagree": 0, "too_close_to_tell": 1}, "mean_difference": 0.555, "mean_absolute_difference_as_percent_of_the_mean_size": 119.4, "mean_absolute_difference_in_changes_between_members_as_percent_of_their_mean_size": null}}}, {"quantity": "the adsorption energy, in eV", "methods_and_checks": ["Plane-wave PAW DFT on slabs in the DFT code, with no zero-point terms. A learned potential proposed the structures, r²SCAN+rVV10 converged them, and any other method is a single point on those. This sort of step missed our check against measurements. Against 3 measured activation energies of hydrides' and HCl's sticking on Si(001) and Ge(001), with zero-point terms added and the lowest of our mechanisms for each, r²SCAN+rVV10 was off by 0.33 eV on average (98% of their mean size), and too low in each. On the same structures the error was 0.26 eV (77%) in HSE06-D3(BJ), 0.21 eV (62%) in rev-vdW-DF2, 0.19 eV (57%) in RPBE. An apparent activation energy of sticking is only a rough measure of the saddle's energy from the gas. RPBE has no dispersion term, so can put a state that dispersion binds, as it does a large adsorbed molecule, far too high. The methods' agreement is therefore also counted without it."], "members": [{"member": "Ge, at an adatom and the nearest rest atom (bare Ge and bare Ge)", "note": "Its own record lists a doubt.", "r²SCAN+rVV10": -0.28, "HSE06-D3(BJ)": -0.4, "rev-vdW-DF2": -0.26, "RPBE": 0.14}, {"member": "Si, at an adatom and the nearest rest atom (bare Si and bare Si)", "r²SCAN+rVV10": -0.31, "HSE06-D3(BJ)": -0.45, "rev-vdW-DF2": -0.34, "RPBE": 0.12}], "agreement": {"margin": 0.03, "all methods but RPBE": {"on_each_member's_sign": {"agree": 2, "disagree": 0}, "on_each_pair's_order": {"agree": 0, "disagree": 0, "too_close_to_tell": 1}}, "all methods": {"on_each_member's_sign": {"agree": 0, "disagree": 2}, "on_each_pair's_order": {"agree": 0, "disagree": 0, "too_close_to_tell": 1}}, "HSE06-D3(BJ) against r²SCAN+rVV10": {"on_each_member's_sign": {"agree": 2, "disagree": 0}, "on_each_pair's_order": {"agree": 0, "disagree": 0, "too_close_to_tell": 1}, "mean_difference": -0.13, "mean_absolute_difference_as_percent_of_the_mean_size": 44.1, "mean_absolute_difference_in_changes_between_members_as_percent_of_their_mean_size": null}, "rev-vdW-DF2 against r²SCAN+rVV10": {"on_each_member's_sign": {"agree": 2, "disagree": 0}, "on_each_pair's_order": {"agree": 0, "disagree": 0, "too_close_to_tell": 1}, "mean_difference": -0.005, "mean_absolute_difference_as_percent_of_the_mean_size": 8.5, "mean_absolute_difference_in_changes_between_members_as_percent_of_their_mean_size": null}, "RPBE against r²SCAN+rVV10": {"on_each_member's_sign": {"agree": 0, "disagree": 2}, "on_each_pair's_order": {"agree": 0, "disagree": 0, "too_close_to_tell": 1}, "mean_difference": 0.425, "mean_absolute_difference_as_percent_of_the_mean_size": 144.1, "mean_absolute_difference_in_changes_between_members_as_percent_of_their_mean_size": null}}}, {"quantity": "the reaction energy, in eV", "methods_and_checks": ["Plane-wave PAW DFT on slabs in the DFT code, with no zero-point terms. A learned potential proposed the structures, r²SCAN+rVV10 converged them, and any other method is a single point on those. This sort of step missed our check against measurements. Against 3 measured activation energies of hydrides' and HCl's sticking on Si(001) and Ge(001), with zero-point terms added and the lowest of our mechanisms for each, r²SCAN+rVV10 was off by 0.33 eV on average (98% of their mean size), and too low in each. On the same structures the error was 0.26 eV (77%) in HSE06-D3(BJ), 0.21 eV (62%) in rev-vdW-DF2, 0.19 eV (57%) in RPBE. An apparent activation energy of sticking is only a rough measure of the saddle's energy from the gas. RPBE has no dispersion term, so can put a state that dispersion binds, as it does a large adsorbed molecule, far too high. The methods' agreement is therefore also counted without it."], "members": [{"member": "Ge, at an adatom and the nearest rest atom (bare Ge and bare Ge)", "note": "Its own record lists a doubt.", "r²SCAN+rVV10": -0.97, "HSE06-D3(BJ)": -1.19, "rev-vdW-DF2": -0.63, "RPBE": -0.18}, {"member": "Si, at an adatom and the nearest rest atom (bare Si and bare Si)", "r²SCAN+rVV10": -1.98, "HSE06-D3(BJ)": -2.22, "rev-vdW-DF2": -1.77, "RPBE": -1.28}], "agreement": {"margin": 0.03, "all methods but RPBE": {"on_each_member's_sign": {"agree": 2, "disagree": 0}, "on_each_pair's_order": {"agree": 1, "disagree": 0}}, "all methods": {"on_each_member's_sign": {"agree": 2, "disagree": 0}, "on_each_pair's_order": {"agree": 1, "disagree": 0}}, "HSE06-D3(BJ) against r²SCAN+rVV10": {"on_each_member's_sign": {"agree": 2, "disagree": 0}, "on_each_pair's_order": {"agree": 1, "disagree": 0}, "mean_difference": -0.23, "mean_absolute_difference_as_percent_of_the_mean_size": 15.6, "mean_absolute_difference_in_changes_between_members_as_percent_of_their_mean_size": 2.0}, "rev-vdW-DF2 against r²SCAN+rVV10": {"on_each_member's_sign": {"agree": 2, "disagree": 0}, "on_each_pair's_order": {"agree": 1, "disagree": 0}, "mean_difference": 0.275, "mean_absolute_difference_as_percent_of_the_mean_size": 18.6, "mean_absolute_difference_in_changes_between_members_as_percent_of_their_mean_size": 12.9}, "RPBE against r²SCAN+rVV10": {"on_each_member's_sign": {"agree": 2, "disagree": 0}, "on_each_pair's_order": {"agree": 1, "disagree": 0}, "mean_difference": 0.745, "mean_absolute_difference_as_percent_of_the_mean_size": 50.5, "mean_absolute_difference_in_changes_between_members_as_percent_of_their_mean_size": 8.9}}}]}